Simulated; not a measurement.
{"step": "Si2H6* → SiH3SiH2* + H*", "covered_by": "Cl*, 10 in the cell, or 8.5 a nm²", "face": "CoSi(100)", "about": "Part of a network of reactions for the thermal atomic layer deposition of CoSi on itself. The slab was cut from the crystal at rev-vdW-DF2's lattice (a = 4.419 Å), and is 7.5 Å thick, with its lowest 50% of atoms held and Co and Si outermost. In rev-vdW-DF2 it had the lowest surface energy, by only 1 to 3%, of 29 endings of 6 low-index faces that aren't polar, each in its smallest cell, at chemical potentials midway between those of the film's equilibria with its two neighbouring solids. In rev-vdW-DF2's tests of this slab with Cl, CO and an adatom, a finer k-mesh than the energies' moved an energy of adsorption by up to 0.008 eV (0.5%), a wider cell (where the site was the same) by 0.005 eV (0.3%), and more held layers by 0.01 eV (0.7%), where the percentages are of those energies' mean size. The clean slab has no moment in rev-vdW-DF2, but r²SCAN+rVV10 has a magnetic state that is 20 meV an atom lower, which isn't used.", "method": "Plane-wave PAW DFT in our DFT code. rev-vdW-DF2 made the structures and vibrations, from starts that learned potentials proposed, and r²SCAN+rVV10, optB88-vdW and RPBE are single points on those structures. optB88-vdW is close kin to rev-vdW-DF2, so their agreement shows little. RPBE has no dispersion, so it binds large fragments too weakly, to the slab and to each other. A star marks what is adsorbed. Energies are electronic, with no zero-point energy unless they say so. PET-MAD ran with D3 dispersion. The slab is Co48Si48, with its lowest 48 atoms held, in a cell of 1.17 nm² by 25 Å, with a dipole correction. Its k-mesh is 2×2 shifted for structures and 3×3 for energies, which are extrapolated from a Gaussian smearing of 0.2 eV. Each energy had a search for lower electronic states. rev-vdW-DF2's also tested for a magnet, and the other methods have spin only where it found one. In a bond or a structure the slab's atoms are marked (s) and the layer's (l), and z is from the slab's highest atom under the layer alone. Atoms count as bonded within 1.22 times the sum of their covalent radii plus 0.1 Å, and hollows of different stacking aren't told apart. Wavenumbers are with the slab held still, so by the reduced mass the stretch of a bond to one of its atoms is too low, by up to about half where that atom is much the lighter. The layer is held still too, so the stretch of a heavy atom's bond to one of its light atoms can be several times too low. The layer's copies are spectators, and whatever the equation names is added to them. Every structure has that same count, which stay whole on the slab but are arranged anew, and its energy is taken against the layer alone, as its own search arranged it, which needn't be the lowest way. What is added can squeeze the spectators into the rest of a small cell, which can cost more than on a wide face at this coverage. Only a metal atom that is added, bare or in a complex, may bond to spectators, and not if one of its ligands is their like. Any other bond to one counts as another species, and so as another step. Whether such a layer would form, or last at a process's temperature, isn't tested here. Each reactant and product is at its lowest found, in a cell of its own with the whole layer. But Si2H6* was sought by landing the free molecule, so a lower form may lie behind a barrier. A path may pass through such a form, and the values still count from the given one.", "the_layer_alone_in_rev-vdW-DF2": {"copies_by_their_bonds": {"Cl to 1 Co and 1 Si": 8, "Cl to 1 Si": 2}, "it_rebuilds_the_face": "It moves atoms of the slab by up to about 1.1 Å."}, "search": "The learned potential PET-MAD began 18 scans and 40 guesses with the bonds half made, tried tops in 96 further arrangements of the spectators, and refined the lowest. DFT tried 3 of its lowest paths, and a lower one may exist. Moves between sites, of the spectators too, are taken to be faster than the step.", "known_errors": ["Against 15 barriers of small molecules on Ru, Rh, Ir and NiAl, derived from measurements (three are those of functionals that match molecular beams, one of them RPBE), the mean absolute error was 0.41 eV (46% of the mean size) in rev-vdW-DF2, 0.50 (55%) in r²SCAN+rVV10, 0.35 (39%) in optB88-vdW and 0.16 (18%) in RPBE. On average rev-vdW-DF2 put the 7 from the gas 0.56 eV (77%) too low, the 5 splittings on the surface 0.29 eV (31%) too low and the 3 recombinations 0.28 eV (22%) too high. In rev-vdW-DF2, 29 differences between them of over 0.2 eV (0.87 on average) were 58% off, and 86% had the right sign. So rev-vdW-DF2 missed our pass mark (0.2 eV and 25%, with differences under 50% off and 85% right in sign). RPBE met it. Trends between faces are barely tested. No measured case had a halogen, a precursor or a large ligand, or was on Mo or a silicide.", "That check is of clean faces. Among spectators only two values were checked, water's binding among O on Ru and CO's barrier to burning among O on Rh (with 0.44 of a layer, against the measured 0.5), and the mean absolute error was 0.18 eV (20% of the mean size) in rev-vdW-DF2, 0.33 (37%) in r²SCAN+rVV10, 0.18 (21%) in optB88-vdW and 0.27 (30%) in RPBE. These are too few for a pass.", "A lower arrangement may exist. A fragment that is no step's reactant has seldom had such a start.", "It found one for 1 of the 2 that had none.", "In 14 random cases with no spin in the narrower cells, VASP's r²SCAN+rVV10 gave the saddles' heights over their two ends within 0.008 eV of this program's on average (1.0% of their mean size), and 0.04 eV at worst."], "outcome": "The top is a saddle that was converged on DFT's forces, with a negative curvature along its mode. DFT relaxations from its two sides gave the structures before and after it. Those could stop at 0.05 eV/Å, so either may be a shelf and no true minimum.", "top_above_the_reactants_eV": {"covered": {"r²SCAN+rVV10": 0.95, "optB88-vdW": 1.62, "RPBE": 2.2}, "clean": {"rev-vdW-DF2": 0.2, "r²SCAN+rVV10": 0.21, "optB88-vdW": 0.23, "RPBE": 0.24}}, "top_above_the_free_molecule_eV": {"covered": {"r²SCAN+rVV10": 0.66, "optB88-vdW": 1.22, "RPBE": 2.38, "signs": "agree"}, "clean": {"rev-vdW-DF2": -2.06, "r²SCAN+rVV10": -2.46, "optB88-vdW": -1.82, "RPBE": -1.09}}, "top_above_the_products_eV": {"covered": {"r²SCAN+rVV10": 0.68, "optB88-vdW": 0.32, "RPBE": 0.14}, "clean": {"rev-vdW-DF2": 0.71, "r²SCAN+rVV10": 0.75, "optB88-vdW": 0.62, "RPBE": 0.65}}, "reaction_energy_eV": {"covered": {"rev-vdW-DF2": 0.56, "r²SCAN+rVV10": 0.27, "optB88-vdW": 1.3, "RPBE": 2.06, "range": "1.79 eV, 171% of their mean size (1.03 eV without RPBE)", "signs": "agree"}, "clean": {"rev-vdW-DF2": -0.5, "r²SCAN+rVV10": -0.54, "optB88-vdW": -0.39, "RPBE": -0.41}}, "rise_of_the_top_from_the_clean_face_eV": {"r²SCAN+rVV10": 3.12, "optB88-vdW": 3.04, "RPBE": 3.47, "signs": "agree"}, "rates": {"about": "By transition-state theory, at kT/h over the highest in free energy of the top and the two sides, with no tunnelling, diffusion or count of equivalent paths. Where two fragments meet, a constant is per site, and is to be multiplied by both coverages. The adsorbate's atoms vibrate harmonically on a rigid slab, with imaginary modes and those under 50 cm⁻¹ raised to that, which understates the entropy of what is loosely bound. They leave out the layer's own vibrations and the entropy of its arrangements.", "°C": [200, 300, 400], "forward": {"rev-vdW-DF2_zero_point_change_to_the_top_eV": -0.05, "rev-vdW-DF2_prefactor_over_the_top_at_300_°C_per_s": "7.5e+10", "log10_rate_constant_per_s": {"rev-vdW-DF2": [-0.5, 1.5, 2.9], "r²SCAN+rVV10": [1.3, 3.0, 4.1], "optB88-vdW": [-5.9, -3.0, -0.9], "RPBE": [-12.6, -8.8, -6.1], "range": [13.9, 11.8, 10.2], "range_without_RPBE": [7.2, 6.0, 5.0]}}, "backward": {"rev-vdW-DF2_zero_point_change_to_the_top_eV": -0.08, "rev-vdW-DF2_prefactor_over_the_top_at_300_°C_per_s": "2.3e+14", "log10_rate_constant_per_s": {"rev-vdW-DF2": [9.2, 10.2, 10.9], "r²SCAN+rVV10": [7.8, 9.1, 10.0], "optB88-vdW": [11.6, 12.2, 12.7], "RPBE": [13.0, 13.1, 13.1], "range": [5.2, 4.0, 3.1], "range_without_RPBE": [3.8, 3.1, 2.7]}}, "from_the_gas": {"about": "Of an ideal gas that is trapped at every collision, and then either leaves or takes this step, on 15 sites a nm². It assumes a free way to where the path begins, which may be a ready hole in the layer, so the real chance may be orders of magnitude lower.", "collisions_per_site_and_s_at_10_Pa": [10000.0, 9300.0, 8600.0], "log10_chance_per_collision_if_the_way_in_is_free": {"rev-vdW-DF2": [-12.8, -11.1, -9.9], "r²SCAN+rVV10": [-11.1, -9.7, -8.7], "optB88-vdW": [-17.0, -14.6, -12.9], "RPBE": [-29.9, -25.5, -22.4], "range": [18.8, 15.8, 13.7], "range_without_RPBE": [5.9, 4.9, 4.2]}}}, "in_rev-vdW-DF2": {"apart": {"Si2H6*": "it lies clear of the slab", "H*": "H to 2 Co", "SiH3SiH2*": "Si to 2 Co and 3 Si; H to 1 Co (×2); Si to 1 Co and 1 Si"}, "along_the_path": {"before": {"eV_against_the_top_on_the_structures_mesh": -0.12, "parting_Si1–H3_Å": 1.67, "bonded": "Si to 1 Co; H to 1 Co"}, "top": {"eV_against_the_top_on_the_structures_mesh": 0.0, "parting_Si1–H3_Å": 2.09, "bonded": "Si to 1 Co; H to 1 Co"}, "after": {"eV_against_the_top_on_the_structures_mesh": -0.05, "parting_Si1–H3_Å": 2.48, "bonded": "Si to 1 Co; H to 2 Co"}}, "at_the_top": {"bonds_to_the_slab_Å": {"Si1–Co(s)": [2.38], "H3–Co(s)": [1.53]}, "own_bonds_Å": {"Si1–H2": 1.5, "Si1–H4": 1.51, "Si1–Si5": 2.36, "Si5–H6": 1.49, "Si5–H7": 1.49, "Si5–H8": 1.5}, "bader_charge_e": 0.08, "bader_charges_e": {"Si1": 1.42, "H2": -0.62, "H3": -0.15, "H4": -0.62, "Si5": 1.96, "H6": -0.64, "H7": -0.64, "H8": -0.64}, "work_function_eV": {"the_layer_alone": 5.66, "with_it": 5.83}, "wavenumbers_cm-1": "508i 78 88 135 145 187 223 364 396 421 488 529 701 731 850 900 915 918 1751 2076 2113 2129 2154 2164", "to_the_nearest_spectators_Å": ["H2–Cl(l) 2.74", "H7–Cl(l) 3.22", "H4–Cl(l) 3.24"], "structure_Å": "Si1 0.00 0.00 1.55; H2 -0.91 1.15 1.87; H3 1.37 -0.19 -0.02; H4 1.35 0.43 2.05; Si5 -0.73 -1.54 3.18; H6 0.01 -2.83 3.27; H7 -2.19 -1.83 3.06; H8 -0.50 -0.78 4.45; Co(s) 0.06 -0.26 -0.81; Cl(l) -2.79 3.06 1.29; Cl(l) -4.40 -3.14 1.11; Cl(l) 3.38 2.86 1.33"}}, "notes": ["Si2H6* is bound differently on the clean face (Si to 1 Co and 1 Si (×2); H to 1 Co (×2)), so the two faces' values are of unlike states.", "In RPBE the reactant lies above the free molecule at this structure, so barriers and rates from that state mean little there."], "doubts": ["Some of these results are doubtful; see the notes after them."], "notes_on_the_results": {"doubts": ["Si2H6*, with the layer, moves an atom of the slab by about 1.14 Å, so it doesn't simply lie on the face as that was cut.", "On PET-MAD 18 of 112 starts of Si2H6* broke up, so it may split where it reaches the slab, as most of those starts put it in a ready hole in the layer. Its state is only the lowest that stayed whole.", "In rev-vdW-DF2 1 of 3 starts of Si2H6* on the clean face didn't stay as they were. The lowest of those became SiH3SiH2* + H*, 0.05 eV above the given state, which may be short-lived.", "On PET-MAD 16 of 40 starts of Si2H6* on the clean face broke up, so it may split as it lands. Its state is only the lowest that stayed whole.", "H*, with the layer, moves an atom of the slab by about 1.17 Å, so it doesn't simply lie on the face as that was cut."]}, "run_times": ["a search for a fragment's layers with the learned potential PET-MAD (114 atoms): 3,923 s on 16 vCPUs (AMD EPYC).", "anneals by molecular dynamics, and relaxations with a learned potential, and not DFT (106 atoms): 85 s on one shared H100.", "relaxations with a learned potential, and not DFT (106 atoms): 1 s on one shared H100.", "rev-vdW-DF2 relaxation of a slab in our DFT code, 5 runs (106 atoms): 100 to 216 s each on 16 vCPUs (AMD EPYC).", "rev-vdW-DF2 single point on a slab in our DFT code, with a search for lower electronic states, 3 runs (106 to 114 atoms): 36 to 604 s each on 16 vCPUs (AMD EPYC).", "a search for a fragment's poses with the learned potential PET-MAD (104 atoms): 581 s on 16 vCPUs (AMD EPYC).", "a search for a step's saddles with the learned potential PET-MAD, 2 runs (104 to 114 atoms): 1,272 to 1,922 s each on 16 vCPUs (AMD EPYC, Intel Xeon).", "a search for a fragment's poses among spectators with the learned potential PET-MAD (114 atoms): 1,603 s on 16 vCPUs (AMD EPYC).", "rev-vdW-DF2 search for a saddle and its ends in our DFT code, with the learned potential PET-MAD choosing the steps (114 atoms): 1,638 s on 16 vCPUs (Intel Xeon).", "r²SCAN+rVV10 single point on a slab in our DFT code, with a search for lower electronic states, 2 runs (106 to 114 atoms): 188 to 375 s each on 16 vCPUs (AMD EPYC, Intel Xeon).", "optB88-vdW single point on a slab in our DFT code, with a search for lower electronic states, 2 runs (106 to 114 atoms): 56 s each on 16 vCPUs (AMD EPYC).", "RPBE single point on a slab in our DFT code, with a search for lower electronic states, 2 runs (106 to 114 atoms): 47 to 53 s each on 16 vCPUs (AMD EPYC).", "rev-vdW-DF2 force constants of an adsorbate by finite differences in our DFT code, 2 runs (114 atoms): 351 to 376 s each on 16 vCPUs (AMD EPYC)."]}